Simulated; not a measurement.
{"formula": "SrIrSi", "space_group": "Cmce", "property": "relaxed structure and formation energy", "method": {"name": "r²SCAN", "program": "our DFT code", "known_error": "On alloys and other crystals with few anions or none in our tests, it missed measured formation enthalpies by 0.05 eV per atom and volumes by 1.5% on average. Its competing phases and elements may have used any of our builds. Put on one zero, their energies agreed within 0.13 meV per atom in nine of ten, but about one magnetic run in fifty ended in another state."}, "notes": ["A learned potential took the relaxation's first steps, and DFT finished it. No distortion of lower symmetry was looked for, except any that an order of spins or orbitals brings, so the crystal may be unstable against one.", "The values with spin–orbit coupling rest on a further run, with no atom moved. All the others leave it out. In our tests on six compounds, our DFT code and VASP differed by 0.01 eV per atom on average in the coupling's effect on the formation energy.", "The hull is built from a list of measured and predicted phases of these elements, in the same method. Most of those were relaxed by a learned potential and then loosely by DFT, which in a few left the potential's cell as it was.", "In our tests the cohesive energies of 22 transition metals missed by 0.4 eV per atom on average, and a compound carries its elements' errors in proportion.", "The states at the Fermi level are averaged over about 0.1 eV.", "The formation energy is relative to fcc Sr (ferromagnetic in r²SCAN, unlike the real metal; the moments lower that metal by about 8 meV per Sr atom), fcc Ir and diamond Si."], "caution": "Some of these results are doubtful; see the notes after them.", "values": {"formation_energy_eV_per_atom": -0.866, "energy_above_hull_meV_per_atom": 0, "cohesive_energy_eV_per_atom": 5.39, "band_gap_eV": 0.0, "states_at_fermi_level_per_eV_per_atom": 0.28, "unenhanced_sommerfeld_coefficient_mJ_per_K2_per_mol_of_atoms": 0.67, "density_g_per_cm3": 7.03, "volume_Å3_per_atom": 24.23, "magnetic_order": "none", "formation_energy_with_spin_orbit_eV_per_atom": -0.855, "band_gap_with_spin_orbit_eV": 0.0, "states_at_fermi_level_with_spin_orbit_per_eV_per_atom": 0.29, "dimensions_of_bonding": 3, "is_polar": false, "nearest_neighbours_Å": {"Ir–Si": 2.25, "Sr–Ir": 3.3}, "neighbours": {"Sr": "6 Ir (2 at 3.30 and 4 at 3.56 Å), 6 Si (4 at 3.43 and 2 at 3.50 Å) and 5 Sr (1 at 3.66, 2 at 4.05 and 2 at 4.06 Å)", "Ir": "3 Si (1 at 2.25 and 2 at 2.32 Å), 1 Ir at 2.84 Å and 6 Sr (2 at 3.30 and 4 at 3.56 Å)", "Si": "3 Ir (1 at 2.25 and 2 at 2.32 Å) and 6 Sr (4 at 3.43 and 2 at 3.50 Å)"}, "shortest_distances_of_other_pairs_Å": {"Si–Si": 3.66}, "lowest_mixture_of_other_formulas": [{"formula": "SrIr2Si2", "space_group": "I4/mmm", "share_of_atoms": 0.556, "formation_energy_eV_per_atom": -0.959, "structure_is_by_analogy": true}, {"formula": "Sr2IrSi", "space_group": "R3m", "share_of_atoms": 0.444, "formation_energy_eV_per_atom": -0.614, "structure_is_from": "Alexandria"}], "energy_above_that_mixture_meV_per_atom": -61}, "structure": {"cell": {"a": 9.616, "b": 7.778, "c": 7.775}, "sites": [["Sr", "8d", 0.1902, 0, 0], ["Ir", "8f", 0, 0.1287, 0.3709], ["Si", "8f", 0, 0.1668, 0.6663]], "relaxed_in": "r²SCAN", "before_relaxation": {"source": "a calculated one from the Alexandria database", "space_group": "P2_1/c", "cell": {"a": 6.459, "b": 6.981, "c": 7.827, "beta": 122.54}, "sites": [["Sr", "4e", 0.1886, 0.1081, 0.3836], ["Ir", "4e", 0.3874, 0.614, 0.3205], ["Si", "4e", 0.3571, 0.6549, 0.6031]]}}, "notes_on_the_results": {"notes": ["The crystal's relaxation moved far from the starting structure.", "The crystal's relaxation began in space group P2_1/c with 12 atoms in the primitive cell, and ended within 0.03 Å of the higher symmetry of space group Cmce.", "Another structure of this formula, one from OQMD in space group P4/nmm, lies 42 meV per atom above the crystal.", "No lower state came from starting with parallel spins.", "It has no gap, as the valence and conduction bands overlap, by at least 0.69 eV.", "With spin–orbit coupling it has no gap, as the valence and conduction bands overlap by at least 0.66 eV. Without it there is none, as they overlap by at least 0.69 eV. The two overlaps come from different k-points, so a change in them needn't all be the coupling's."]}, "run_times": {"relaxation_and_ground_state": ["The learned potential PET-MAD, first guess at the structure, which DFT may not use (12 atoms): 11 s on 4 vCPUs (AMD EPYC).", "Our DFT code, r²SCAN single point, 2 runs (12 atoms): 18 s (36 k-points, spin-polarised) and 20 s (120 k-points, light settings) on 4 vCPUs (Intel Xeon).", "Our DFT code, r²SCAN single point, 2 runs (12 atoms, 120 k-points, spin-polarised, light settings): 10 to 14 s each on 16 vCPUs.", "Our DFT code, r²SCAN relaxation, 3 runs (12 atoms): from 12 s (126 k-points, 5 steps) to 40 s (150 k-points, 10 steps) on 16 vCPUs, summing to 74 s.", "Our DFT code, r²SCAN single point with band energies, 3 runs (12 atoms, 150 k-points): from 11 s (bands at 40 k-points) to 22 s (bands at 259 k-points) on 16 vCPUs, summing to 45 s.", "Our DFT code, r²SCAN single point with density of states (12 atoms, 60 k-points, 480-point k-mesh for the density of states): 12 s on 16 vCPUs (AMD EPYC).", "Our DFT code, r²SCAN+SOC single point with density of states (12 atoms, 60 k-points, 480-point k-mesh for the density of states): 33 s on 16 vCPUs (AMD EPYC).", "Our DFT code, r²SCAN+SOC single point with band energies (12 atoms, 60 k-points, bands at 16 k-points): 21 s on 16 vCPUs (Intel Xeon).", "Together these used 59 vCPU-minutes."]}}